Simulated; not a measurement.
{"formula": "TbOsB4", "space_group": "Pbam", "property": "electric field gradients and quadrupole couplings", "method": {"name": "r²SCAN", "program": "our DFT code", "known_error": "These runs use's own PAW data, which differ from the ground state's."}, "notes": ["The gradients are for atoms at rest. Vzz is the tensor's principal value of largest size. A coupling is the size of eQVzz/h, for the isotope's tabulated quadrupole moment Q (Stone, IAEA, INDC(NDS)-0833, 2021). A site's number counts its element's sites in the structure's order.", "Spin–orbit coupling is left out, which can move the gradients at and beside Os. In our tests it moved some heavy elements' by next to nothing, and Bi's in Bi₂Se₃ by over half.", "We haven't compared a gradient at Os with measurement, so the known error doesn't cover it.", "In our tests on five metals of lanthanides with 4f in the core, each relaxed in both codes, our DFT code's and VASP's gradients at atoms other than the lanthanide and Pt differed by up to a quarter, and small ones and their asymmetries by more.", "Any hyperfine field from the 4f moments of Tb is left out.", "The remaining notes are on the crystal's structure and ground state.", "Tb is calculated as trivalent, with its 4f electrons held in the core, so their moment and levels are left out. Its PAW file is pslibrary's, regenerated with an added f projector that was set by agreement with VASP.", "The ground state's values with spin–orbit coupling are our DFT code's without it, plus the changes that VASP finds in r²SCAN, since our DFT code can't add it with our PAW files that hold 4f electrons in the core."], "caution": "Some of these results are doubtful; see the notes after them.", "values": {"sites": {"Tb": {"Vzz_1e21_V_per_m2": null}, "Os": {"Vzz_1e21_V_per_m2": 7.1, "asymmetry": 0.47, "Vzz_axis": "along c", "isotope": "189Os", "quadrupole_coupling_size_MHz": 148, "highest_NQR_line_MHz": 76.5}, "B1": {"Vzz_1e21_V_per_m2": -0.73, "asymmetry": 0.25, "isotope": "11B", "quadrupole_coupling_size_MHz": 0.718, "highest_NQR_line_MHz": 0.363}, "B2": {"Vzz_1e21_V_per_m2": 1.03, "asymmetry": 0.38, "isotope": "11B", "quadrupole_coupling_size_MHz": 1.01, "highest_NQR_line_MHz": 0.519}, "B3": {"Vzz_1e21_V_per_m2": -0.78, "asymmetry": 0.46, "isotope": "11B", "quadrupole_coupling_size_MHz": 0.762, "highest_NQR_line_MHz": 0.394}, "B4": {"Vzz_1e21_V_per_m2": -0.59, "asymmetry": 0.93, "isotope": "11B", "quadrupole_coupling_size_MHz": 0.579, "highest_NQR_line_MHz": 0.328}}}, "structure": {"cell": {"a": 5.966, "b": 11.544, "c": 3.572}, "sites": [["Tb", "4g", 0.1277, 0.1502, 0], ["Os", "4g", 0.1404, 0.4068, 0], ["B", "4h", 0.0253, 0.6908, 0.5], ["B", "4h", 0.1121, 0.5464, 0.5], ["B", "4h", 0.1372, 0.9699, 0.5], ["B", "4h", 0.2122, 0.8146, 0.5]], "relaxed_in": "r²SCAN", "starting_structure": "a calculated one from the Materials Project"}, "ground_state": {"method": "r²SCAN", "program": "our DFT code", "energy_above_hull_meV_per_atom": 0, "magnetic_order_without_4f_moments": "none"}, "notes_on_the_results": {"notes": ["In 10²¹ V/m², Vzz comes out as +7.42 (asymmetry 0.32) at Tb. That isn't given as a value, since the 4f electrons are frozen as a round shell, which leaves out their own gradient.", "By Löwdin's projections in our DFT code, Os's d orbitals hold 6.78 electrons, and dxy + dx²−y² − (dxz + dyz)/2 − dz² is +0.27, with z along the axis of Vzz. These counts move charge from anions to cations, so they compare only between sites with like neighbours, and to about 0.03 electron. A positive imbalance makes Vzz more positive, but uneven p orbitals, which aren't counted, often outweigh it.", "At B1, B2, B3 and B4, a coarser mesh of k-points may change the gradient by up to a quarter, or by 0.04 × 10²¹ V/m² where it is small.", "Where the asymmetry is near 1, Vzz's sign and axis say little."]}, "run_times": {"this_property": ["Our DFT code, r²SCAN single point with electric field gradients (24 atoms, 728 k-points): 2.1 min on 4 vCPUs (Intel Xeon).", "Our DFT code, r²SCAN single point with electric field gradients on a coarser k-mesh as a check (24 atoms, 360 k-points): 67 s on 4 vCPUs (Intel Xeon).", "Our DFT code, r²SCAN single point (24 atoms, 360 k-points): 16 s on 16 vCPUs (AMD EPYC).", "Together these used 17 vCPU-minutes."]}}